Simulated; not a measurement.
{"formula": "Ce2PdS4", "space_group": "Fdd2", "property": "relaxed structure and formation energy", "method": {"name": "r²SCAN", "program": "dft", "known_error": "On compounds other than oxides and halides in our tests, it missed measured formation enthalpies by 0.06 eV per atom and volumes by 1.6% on average. Its competing phases and elements may have used any of our builds. Put on one zero, their energies agreed within 0.13 meV per atom in nine of ten, but about one magnetic run in fifty ended in another state."}, "notes": ["The hull is built from a list of measured and predicted phases of these elements, in the same method. Most of those were relaxed by a learned potential and then loosely by DFT, which in a few left the potential's cell as it was.", "In our tests the cohesive energies of 22 transition metals missed by 0.4 eV per atom on average, and a compound carries its elements' errors in proportion.", "A label such as S1 counts that element's sites, in the structure's order.", "Our list of phases has no other structure of this formula, so none was compared.", "r²SCAN leaves the 4f electron of trivalent Ce at the Fermi level, which can make an insulator a metal. A partly filled 4f shell has several states in r²SCAN, and a calculation can end in one that is up to 0.1 eV per atom above the lowest.", "r²SCAN can choose the wrong magnetic order, or give one to a crystal that really has none."], "caution": "Some of these results are doubtful; see the notes after them.", "values": {"formation_energy_eV_per_atom": -1.802, "energy_above_hull_meV_per_atom": 72, "cohesive_energy_eV_per_atom": 5.21, "band_gap_eV": 0.19, "gap_is_direct": false, "least_direct_gap_eV": 0.26, "density_g_per_cm3": 5.58, "volume_Å3_per_atom": 21.91, "magnetic_order": "antiferromagnetic", "kind_of_order_is_decided_in_this_method": true, "net_moment_μB_per_formula_unit": 0.0, "dimensions_of_bonding": 3, "is_polar": true, "nearest_neighbours_Å": {"Pd–S": 2.4, "Ce–S": 2.77}, "neighbours": {"Ce": "7 S at 2.77 to 2.87 Å and 2 Pd at 3.21 and 3.46 Å", "Pd": "4 S (2 at 2.40 and 2 at 2.58 Å) and 4 Ce (2 at 3.21 and 2 at 3.46 Å)", "S1": "4 Ce at 2.77 to 2.85 Å", "S2": "2 Pd at 2.40 and 2.58 Å and 3 Ce (1 at 2.80, 1 at 2.82 and 1 at 2.87 Å)"}, "lowest_mixture_of_other_formulas": [{"formula": "Ce3S5", "space_group": "Pnma", "share_of_atoms": 0.381, "formation_energy_eV_per_atom": -2.314, "structure_is_by_analogy": true}, {"formula": "CePd3S4", "space_group": "Pm-3n", "share_of_atoms": 0.381, "formation_energy_eV_per_atom": -1.092, "structure_is_by_analogy": true}, {"formula": "Ce2S3", "space_group": "Pnma", "share_of_atoms": 0.238, "formation_energy_eV_per_atom": -2.422, "structure_is_from": "the Materials Project"}], "energy_above_that_mixture_meV_per_atom": 72}, "structure": {"cell": {"a": 10.906, "b": 13.295, "c": 8.46}, "sites": [["Ce", "16b", 0.0486, 0.2265, 0], ["Pd", "8a", 0, 0, 0.1156], ["S", "16b", 0.0261, 0.1259, 0.7132], ["S", "16b", 0.0849, 0.1391, 0.2979]], "relaxed_in": "r²SCAN", "before_relaxation": {"source": "a guess, made by putting other elements into another crystal's structure, and relaxing or resizing it with learned potentials", "space_group": "Fdd2", "cell": {"a": 10.901, "b": 13.335, "c": 8.459}, "sites": [["Ce", "16b", 0.0489, 0.226, 0], ["Pd", "8a", 0, 0, 0.1533], ["S", "16b", 0.0254, 0.125, 0.7141], ["S", "16b", 0.0894, 0.1422, 0.3005]]}}, "notes_on_the_results": {"notes": ["DFT reaches this structure both by itself and after a learned potential has taken the relaxation's first steps. No distortion of lower symmetry was looked for, except any that an order of spins or orbitals brings, so the crystal may be unstable against one.", "Through its 7 S, Ce shares edges with 7 Ce and 2 Pd, and corners with 4 Ce and 2 Pd. Through its 4 S, Pd shares edges with 4 Ce, and corners with 4 Ce and 4 Pd (Pd–S–Pd 149°).", "The formation energy is relative to fcc Ce, fcc Pd (ferromagnetic in r²SCAN, unlike the real metal; the moments lower that metal by about 10 meV per Pd atom) and orthorhombic S₈.", "The band gap is indirect, from Γ to a point near k = (1, 0.75, 0.04). The least direct gap lies at a point near k = (0, 0.25, 0.04). Here k is in the reciprocal axes of the conventional cell.", "In r²SCAN, a gap as narrow as this crystal's is often half the real one, or less.", "Its Ce comes out tetravalent, with no moment, which is doubtful in a compound without N, O, F or Cl: in our tests Ce was trivalent in all 30 such compounds that had a gap and a measured structure, though most of their formulas ask for that. So the real crystal, if it exists, may have moments on Ce, and then a narrower gap or none, whatever the method's usual error."]}, "run_times": {"relaxation_and_ground_state": ["The learned potential PET-MAD, first guess at the structure, which DFT may not use (14 atoms): 13 s on 4 vCPUs (AMD EPYC).", "r²SCAN single point, 10 runs (14 atoms): from 21 s (75 k-points, light settings) to 62 s (6×6×6 k-mesh) on 4 vCPUs (Intel Xeon), summing to 6.5 min.", "r²SCAN single point, 10 runs (spin-polarised): from 10 s (14 atoms, 75 k-points, light settings) to 65 s (28 atoms, 36 k-points, light settings) on 16 vCPUs (Intel Xeon), summing to 5.0 min.", "r²SCAN relaxation, 2 runs (14 atoms, 5 steps): 24 s (75 k-points) and 27 s (4×4×4 k-mesh) on 16 vCPUs (Intel Xeon).", "r²SCAN single point with band energies, 2 runs (14 atoms, 144 k-points, spin-polarised): 53 s (bands at 50 k-points) and 73 s (bands at 132 k-points) on 16 vCPUs (Intel Xeon).", "Together these used 2.6 vCPU-hours."]}}